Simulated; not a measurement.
{"formula": "Ag5Ga7", "space_group": "C2/m", "property": "plasma frequency and Fermi velocity", "method": {"name": "r²SCAN", "program": "The DFT code and BoltzTraP2 26.3.1", "known_error": "In our tests on 28 metals, its plasma frequencies missed the measured ones by 13% in the median and were mostly too high, most of all in the magnets Fe and FeSn, at 1.7 and 2.6 times the measured."}, "notes": ["BoltzTraP2 interpolated the bands from 5670 irreducible k-points. The sums over the Fermi surface are at 300 K, without spin–orbit coupling. The plasma frequency is Drude's, unscreened. All electrons are taken to have one mean free path λ, which isn't calculated. Correlations that make electrons heavier are left out."], "values": {"plasma_frequency_eV": 5.62, "rms_fermi_velocity_1e5_m_per_s": 8.46, "resistivity_times_mean_free_path_1e-16_ohm_m2": 14.3, "lowest_plasma_frequency_eV": 4.76, "highest_plasma_frequency_eV": 6.71, "resistivity_times_mean_free_path_along_best_axis_1e-16_ohm_m2": 10.6, "resistivity_times_mean_free_path_along_worst_axis_1e-16_ohm_m2": 19.0}, "structure": {"cell": {"a": 13.347, "b": 3.003, "c": 11.851, "beta": 112.61}, "sites": [["Ag", "2a", 0, 0, 0], ["Ag", "4i", 0.1637, 0, 0.3919], ["Ag", "4i", 0.2218, 0, 0.174], ["Ga", "2d", 0, 0.5, 0.5], ["Ga", "4i", 0.0408, 0, 0.7578], ["Ga", "4i", 0.173, 0, 0.6272], ["Ga", "4i", 0.3492, 0, 0.0385]], "relaxed_in": "r²SCAN", "starting_structure": "a calculated one from the Alexandria database"}, "ground_state": {"method": "r²SCAN", "program": "dft", "energy_above_hull_meV_per_atom": 123, "magnetic_order": "none"}, "notes_on_the_results": {"notes": ["The plasma frequency is 6.71 eV along b, 5.19 at 16° from the normal to the bc plane and 4.76 at 16° from c, with a root mean square of 5.62. On their own k-mesh, these sums have 0.31 states per eV and atom at the Fermi level.", "The resistivity times λ is 10.6 × 10⁻¹⁶ Ω m² along b, 15.9 at 12° from the normal to the bc plane and 19.0 at 12° from c, with a harmonic mean of 14.3."]}, "run_times": {"this_property": ["r²SCAN single point with band energies, 15 runs (12 atoms, 225 k-points): from 16 s (bands at 111 k-points) to 57 s (bands at 945 k-points) on 16 vCPUs, summing to 8.9 min.", "BoltzTraP2, band interpolation and Boltzmann transport, 4 runs (12 atoms, 7 bands): from 8 s (111 irreducible k-points) to 22 s (1,986 irreducible k-points) on 4 vCPUs (AMD EPYC), summing to 48 s.", "BoltzTraP2, band interpolation and Boltzmann transport (12 atoms, 7 bands, 5,670 irreducible k-points): 91 s on 32 vCPUs (Intel Xeon).", "Together these used 3.2 vCPU-hours."]}}